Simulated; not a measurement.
{"formula": "RhPt6Sn", "space_group": "P4/mmm", "property": "altermagnetism and spin splitting", "method": {"name": "r²SCAN", "program": "dft", "known_error": "Its classing of a given order agreed with a second analysis for all 137 antiferromagnets in our tests, so it is as sure as the calculated order and structure."}, "notes": ["In the calculated order, spins are parallel out to 5.62 Å, and opposed in 1/3 of the Rh–Rh pairs at 7.94 Å and in half at 8.88 Å. The real crystal's pattern can be another.", "The values leave out spin–orbit coupling.", "The remaining notes are on the crystal's structure and ground state.", "The magnetic orders were compared without spin–orbit coupling, which is strong on Rh, and can change which is lowest.", "r²SCAN can give a metal moments that are too large, or that the real one lacks, and can choose the wrong order."], "values": {"is_altermagnet": false, "largest_spin_moment_within_a_sphere_μB": 1.12}, "structure": {"cell": {"a": 3.974, "c": 7.939}, "sites": [["Rh", "1a", 0, 0, 0], ["Pt", "1c", 0.5, 0.5, 0], ["Pt", "1d", 0.5, 0.5, 0.5], ["Pt", "4i", 0, 0.5, 0.2436], ["Sn", "1b", 0, 0, 0.5]], "relaxed_in": "r²SCAN", "starting_structure": "a calculated one from the Alexandria database"}, "ground_state": {"method": "r²SCAN", "program": "dft", "energy_above_hull_meV_per_atom": 51, "magnetic_order": "antiferromagnetic"}, "notes_on_the_results": {"notes": ["It isn't an altermagnet, since a translation takes one spin's atoms to the other's, which makes the two spins' bands the same at every k-point. None of the orders that were searched is one."]}}